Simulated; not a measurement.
{"formula": "Tl2HgSnBr4", "space_group": "C2/m", "property": "effective masses", "method": {"name": "r²SCAN+rVV10 without spin–orbit coupling or phonons, as the bare bands' conductivity masses, averaged over each edge's carriers at 300 K", "program": "The DFT code and BoltzTraP2 26.3.1", "known_error": "Without spin–orbit coupling, masses in compounds of Tl, Pb, Bi, Po or At can be far off, and in our tests on two lead chalcogenides were about four times the measured ones or more."}, "notes": ["A carrier's mass is the harmonic mean over directions.", "The distance to the next band is the least at one k-point, among the states within 0.1 eV of the edge.", "Spin–orbit coupling on its heavy atoms can change the masses markedly.", "Coordinates of k are in the reciprocal axes of the conventional cell.", "The remaining notes are on the crystal's structure and ground state.", "Without spin–orbit coupling, the gap in r²SCAN+rVV10 of a halide of Tl or Pb is typically about 10% too narrow.", "With spin–orbit coupling a gap in r²SCAN+rVV10 is usually too narrow, so it needn't be nearer the real one than the gap without."], "caution": "Some of these results are doubtful; see the notes after them.", "structure": {"cell": {"a": 13.155, "b": 4.492, "c": 9.346, "beta": 111.35}, "sites": [["Tl", "4i", 0.3128, 0, 0.8002], ["Hg", "2a", 0, 0, 0], ["Sn", "2d", 0, 0.5, 0.5], ["Br", "4i", 0.1266, 0, 0.4334], ["Br", "4i", 0.3525, 0, 0.176]], "relaxed_in": "r²SCAN+rVV10", "starting_structure": "a calculated one from the Alexandria database"}, "values": {"electron_mass_mₑ": 0.33, "electron_masses_by_direction_mₑ": {"along b": 0.3, "at 13° from the normal to the bc plane": 0.32, "at 13° from c": 0.39}, "electron_density_of_states_mass_mₑ": 0.54, "effective_density_of_conduction_states_at_300_K_per_cm3": 9.9e+18, "conduction_bottom_at": "zone-boundary point k = (0.5, 0.5, −0.5)", "distance_to_the_next_conduction_band_eV": 1.14, "hole_mass_mₑ": 0.8, "hole_masses_by_direction_mₑ": {"at 9° from c": 0.47, "along b": 0.85, "at 9° from the normal to the bc plane": 2.2}, "hole_density_of_states_mass_mₑ": 2.2, "effective_density_of_valence_states_at_300_K_per_cm3": 8.3e+19, "valence_top_at": "zone-boundary point k = (0.5, 0.5, −0.5)", "distance_to_the_next_valence_band_eV": 0.61}, "ground_state": {"method": "r²SCAN+rVV10", "program": "dft", "energy_above_hull_meV_per_atom": 43, "magnetic_order": "none"}, "notes_on_the_results": {"notes": ["HSE06 puts the valence top at Γ, so the holes' masses may differ from these."]}, "run_times": {"this_property": ["r²SCAN+rVV10 single point with band energies, 5 runs (8 atoms, 36 k-points): from 5 s (bands at 69 k-points) to 17 s (bands at 320 k-points) on 16 vCPUs, summing to 42 s.", "r²SCAN+rVV10 single point with band energies (8 atoms, 36 k-points, bands at 20 k-points): 15 s on 4 vCPUs (AMD EPYC).", "BoltzTraP2, band interpolation and Boltzmann transport (8 atoms, 2 bands, 590 irreducible k-points): 36 s on 4 vCPUs (Intel Xeon).", "Together these used 15 vCPU-minutes."]}}